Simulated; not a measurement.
{"formula": "Cu5CdBr12", "space_group": "C2/m", "property": "magnetic ground state among collinear orders", "method": {"name": "r²SCAN+U+rVV10 (U = 3 eV on Cu)", "program": "dft", "known_error": "It can choose the wrong order, or give one to a crystal that really has none, and on three antiferromagnets of divalent Cu in our tests, r²SCAN with a U made the strongest coupling 1.3 to 1.9 times the measured one. Its competing phases and elements may have used any of our builds. Put on one zero, their energies agreed within 0.13 meV per atom in nine of ten, but about one magnetic run in fifty ended in another state."}, "notes": ["The moments are spins alone, and a site's is that within a sphere whose radius is about 0.4 of its atom's shortest bond.", "A label such as Cu1 counts that element's sites, in the structure's order.", "In our tests on five chlorides and bromides, the gap in r²SCAN with a U was up to 1.5 eV too narrow."], "caution": "Some of these results are doubtful; see the notes after them.", "structure": {"cell": {"a": 7.032, "b": 10.688, "c": 12.452, "beta": 79.02}, "sites": [["Cu", "2a", 0, 0, 0], ["Cu", "4g", 0, 0.3328, 0], ["Cu", "4h", 0, 0.1661, 0.5], ["Cd", "2d", 0, 0.5, 0.5], ["Br", "4i", 0.1669, 0, 0.3833], ["Br", "4i", 0.4254, 0, 0.8805], ["Br", "8j", 0.078, 0.1667, 0.1181], ["Br", "8j", 0.1779, 0.318, 0.373]], "relaxed_in": "r²SCAN+U+rVV10 (U = 3 eV on Cu)", "starting_structure": "a calculated one from the Alexandria database"}, "values": {"magnetic_order": "antiferromagnetic", "kind_of_order_is_decided_in_this_method": true, "net_moment_μB_per_formula_unit": 0.0, "site_moments_μB": {"Cu1": [0.46, -0.46], "Cu2": [0.48, -0.48], "Cu3": [0.48, -0.48], "Br1": [0.18, -0.18], "Br3": [0.18, -0.18], "Br4": [0.09, -0.09]}, "list_of_orders": [{"order": "the ground state's order (spins opposed in none of the Cu3–Cu3 pairs at 3.57 Å, all of the Cu2–Cu2 pairs at 3.57 Å and none of the Cu1–Cu3 pairs at 6.46 Å)", "energy_meV_per_magnetic_atom": -6.5}, {"order": "spins opposed in none of the Cu3–Cu3 pairs at 3.57 Å, all of the Cu2–Cu2 pairs at 3.57 Å and all of the Cu1–Cu3 pairs at 6.46 Å", "energy_meV_per_magnetic_atom": -6.0}, {"order": "spins opposed in all of the Cu3–Cu3 pairs at 3.57 Å, all of the Cu2–Cu2 pairs at 3.57 Å, half of the Cu1–Cu3 pairs at 6.46 Å and all of the Cu2–Cu3 pairs at 6.53 Å", "energy_meV_per_magnetic_atom": -4.9}, {"order": "parallel spins", "energy_meV_per_magnetic_atom": 0}]}, "ground_state": {"method": "r²SCAN+U+rVV10", "program": "dft", "energy_above_hull_meV_per_atom": 18}, "notes_on_the_results": {"notes": ["By their coarse meshes of k-points, the list's energies can be several meV off.", "The crystal's relaxation moved far from the starting structure.", "Spins are parallel out to 3.56 Å, and opposed in all of the Cu2–Cu2 pairs at 3.57 Å and in half at 3.94 Å.", "This is the lowest state found from 35 collinear starts. The list's distances and energies, per Cu, are from rougher runs with fewer k-points, on the structure relaxed from parallel spins. With the two compared states relaxed and with the full k-points, this state lies 6.9 meV per Cu below parallel spins. The list leaves out further states, from −4.3 up.", "By our own fit to the orders' energies, the couplings compete. So a non-collinear order, which this search leaves out, may be lower.", "The electrons with a U may settle in several states, and this is the lowest that a search found in this cell."]}}